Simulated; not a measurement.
{"formula": "C13H12N4O3S", "space_group": "P2_1/m", "property": "refractive index and optical absorption", "method": {"name": "r²SCAN+rVV10 by independent particles, moved to HSE06's gap, without excitons, local fields, phonons or spin–orbit coupling", "program": "dft", "known_error": "In our tests on three crystals of molecules or rare-gas atoms the refractive index was 6 to 9% too high, partly because their relaxed cells are denser than the measured ones."}, "notes": ["Local fields, which are strong in a molecule or a molecular ion, would lower the index most along its bonds, and can halve the birefringence, though they hardly changed a carbonate's.", "The onsets rest on HSE06's gap, which is too narrow in such crystals, and leave out excitons, which lower a real edge and so take back much of that error, or reverse it. In our two tests, that gap lay 0.3 and 0.4 eV above the measured edge of absorption.", "Coordinates of k are in the reciprocal axes of the conventional cell."], "caution": "The crystal's structure or ground state is in some doubt; see the notes after the results.", "structure": {"cell": {"a": 8.134, "b": 6.435, "c": 12.414, "beta": 98.02}, "sites": [["C", "2e", 0.0187, 0.25, 0.0122], ["C", "2e", 0.0243, 0.25, 0.3714], ["C", "2e", 0.0566, 0.25, 0.1849], ["C", "2e", 0.0604, 0.25, 0.9037], ["C", "2e", 0.0607, 0.25, 0.7171], ["C", "2e", 0.2298, 0.25, 0.7536], ["C", "2e", 0.3044, 0.25, 0.3233], ["C", "2e", 0.3635, 0.25, 0.6878], ["C", "2e", 0.7042, 0.25, 0.9721], ["C", "2e", 0.7537, 0.25, 0.4277], ["C", "2e", 0.7714, 0.25, 0.2306], ["C", "2e", 0.8864, 0.25, 0.1542], ["C", "2e", 0.9638, 0.25, 0.8021], ["H", "2e", 0.0128, 0.25, 0.6311], ["H", "2e", 0.3205, 0.25, 0.5992], ["H", "2e", 0.3635, 0.25, 0.2502], ["H", "2e", 0.6083, 0.25, 0.0248], ["H", "2e", 0.6245, 0.25, 0.3912], ["H", "2e", 0.8294, 0.25, 0.7893], ["H", "4f", 0.2181, 0.6117, 0.5222], ["H", "4f", 0.3072, 0.6112, 0.0789], ["H", "4f", 0.3416, 0.1114, 0.3712], ["O", "2e", 0.0832, 0.25, 0.468], ["O", "2e", 0.5112, 0.25, 0.7242], ["O", "2e", 0.6196, 0.25, 0.2109], ["N", "2e", 0.1253, 0.25, 0.2915], ["N", "2e", 0.1389, 0.25, 0.0987], ["N", "2e", 0.854, 0.25, 0.339], ["N", "2e", 0.8638, 0.25, 0.042], ["S", "2e", 0.2701, 0.25, 0.8933]], "relaxed_in": "r²SCAN+rVV10", "starting_structure": "a measured one from the Crystallography Open Database"}, "values": {"refractive_index_at_long_wavelengths": 1.92, "electronic_permittivity": 3.7, "refractive_index_at_589_nm": 2.15, "refractive_index_at_589_nm_by_polarisation": {"along b": 1.54, "at 43° from a": 1.98, "at 35° from c": 2.75}, "birefringence_at_long_wavelengths": 0.747, "birefringence_at_589_nm": 1.212, "abbe_number": null, "onset_of_direct_absorption_at_1_per_μm_eV": 2.62, "onset_above_band_gap_eV": 0.12, "onset_of_direct_absorption_at_10_per_μm_eV": 2.67, "direct_absorption_at_589_nm_per_μm": 0, "efficiency_of_an_ideal_solar_cell_0.5_μm_thick_by_direct_absorption_percent": 8.8}, "ground_state": {"method": "r²SCAN+rVV10", "program": "dft", "energy_above_hull_meV_per_atom": 214, "magnetic_order": "none"}, "notes_on_the_results": {"notes": ["Every transition is moved up by 0.65 eV, which makes the least direct gap 2.52 eV, as in HSE06. The band gap in HSE06 is 2.50 eV, and without phonons nothing is absorbed between the two.", "The transition across r²SCAN+rVV10's least direct gap, at the zone-boundary point k = (0.5, 0, 0), is forbidden or nearly so: its Kane energy 2|p|²/m is under 0.01 eV. The first transition at that point whose mean Kane energy is 1 eV or more lies 0.50 eV higher.", "Some polarisation reaches 1 per μm at 2.61 eV, and at 3.88 eV all of them do, a spread of 1.27 eV. The first polarisation lies at 28° from c and the last at 43° from a, 83° apart. In between, the strongest absorption falls back to 0.00 per μm, at 3.41 eV.", "Up to 10 eV, the mean ε₂, smoothed by 0.1 eV, has 7 peaks, of which the lowest in energy and the most prominent are 5.9 at 3.0 eV, 2.0 at 4.0 eV, 3.4 at 5.4 eV and 2.2 at 7.2 eV.", "The mean index rises by 0.5213 from 656 to 486 nm, for an Abbe number of 2.2, which doesn't count, since the crystal absorbs at or near those wavelengths.", "Sunlight (AM1.5G) offers 6.2 mA/cm² above the band gap of 2.50 eV, of which a film 500 nm thick on a mirror, with no reflection at its front, absorbs 4.4. With only the radiative loss of a perfect absorber with that gap, a film's efficiency would be 8.8%.", "The remaining notes are on the crystal's structure and ground state.", "Its volume ends 6% smaller than in the measured structure from which it began. The calculation leaves out thermal and zero-point expansion.", "In our tests on crystals of molecules, so narrow a gap in r²SCAN+rVV10 was typically 25 to 40% narrower than HSE06's, which may itself be too narrow."]}, "run_times": {"this_property": ["HSE06 single point with band energies (66 atoms, 18 k-points, bands at 7 k-points): 68 s on 32 vCPUs (Intel Xeon).", "r²SCAN+rVV10 single point with independent-particle optics (66 atoms, 32 k-points, 16-point k-mesh for the optics, 265 bands, k·p interpolation between the k-points): 1.7 min on 16 vCPUs (Intel Xeon).", "r²SCAN+rVV10 single point with independent-particle optics (66 atoms, 32 k-points, 1 k-point for the optics, 85 empty bands): 40 s on 16 vCPUs (AMD EPYC).", "Together these used 75 vCPU-minutes."]}}